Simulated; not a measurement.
{"formula": "Ba2AgSi3", "space_group": "Fddd", "property": "Seebeck coefficient against doping and temperature", "of": {"carriers": "holes"}, "method": {"name": "Boltzmann equation at a constant relaxation time, on HSE06's bands with spin–orbit coupling, as our own script fitted them to its levels and r²SCAN's", "program": "The DFT code and BoltzTraP2 26.3.1", "known_error": "In our tests on five undoped semimetals at 300 K, it had the wrong sign in two, and missed the measured coefficients by 8 to 79 μV/K, while it gave another, Fe₂VAl, a false gap of about 1 eV. In later tests with the DFT code on ScAs and WSi₂, whose bands overlap by over 1 eV, it had the right signs, and missed their small coefficients by up to 7 μV/K. In our tests on 16 doped crystals with gaps under 1 eV in r²SCAN, it missed 66 measured coefficients by 20 μV/K in the median, and nine in ten by under 70."}, "notes": ["BoltzTraP2 interpolated the bands from 155 k-points that symmetry leaves distinct, and misses further points near the edges by about 5 meV.", "Each mass is that of one parabolic band with as many holes and the same conductivity or Seebeck coefficient. Those are of the holes alone, and count the undoped crystal's own among them.", "The values without an axis are for grains of all orientations side by side.", "While one sign of carrier conducts, the coefficient depends on how the relaxation time changes with energy, and not on its length. The second set of values has scattering in proportion to the density of states, which in doped crystals missed measurements by more, nearly always falling short, and sometimes had the wrong sign.", "The highest power factor is sought among the dopings of 10¹⁷ to 10²¹ per cm³ that give the coefficient the carriers' own sign, and leave the Fermi level within 0.5 eV of the gap.", "Doping only moves the Fermi level in the static crystal's bands, which is crude at 10²¹ per cm³. Phonon drag and polarons are left out, and whether the crystal can be so doped or so heated isn't calculated.", "The remaining notes are on the crystal's structure and ground state.", "In an intermetallic compound, boride, carbide or silicide of a transition metal, the gap in r²SCAN can be too wide as well as too narrow."], "caution": "Some of these results are doubtful; see the notes after them.", "values": {"net_doping_per_cm3": [1e+18, 1e+19, 1e+20, 1e+21], "seebeck_coefficient_microvolt_per_K": {"300 K": [127, 364, 206, 47], "600 K": [-36, 9, 202, 72], "900 K": [-65, -56, 38, 92]}, "seebeck_coefficient_with_scattering_by_density_of_states_microvolt_per_K": {"300 K": [-174, 225, 161, 52], "600 K": [-115, -96, 106, 72], "900 K": [-72, -67, -10, 77]}, "seebeck_coefficient_by_axis_microvolt_per_K": {"a": {"300 K": [80, 354, 202, 38], "600 K": [-107, -65, 173, 70], "900 K": [-138, -130, -35, 96]}, "b": {"300 K": [17, 371, 233, 70], "600 K": [-80, -35, 210, 95], "900 K": [-86, -77, 24, 106]}, "c": {"300 K": [263, 364, 191, 24], "600 K": [108, 141, 212, 41], "900 K": [78, 85, 133, 64]}}, "conductivity_over_relaxation_time_1e18_per_ohm_m_s": {"300 K": [0.11, 0.31, 2.8, 20], "600 K": [1.5, 1.5, 2.6, 17], "900 K": [4.4, 4.3, 4.4, 14]}, "conductivity_over_relaxation_time_by_axis_1e18_per_ohm_m_s": {"a": {"300 K": [0.088, 0.23, 2.0, 13], "600 K": [1.3, 1.2, 1.9, 11], "900 K": [4.0, 4.0, 3.7, 9.8]}, "b": {"300 K": [0.12, 0.27, 2.5, 26], "600 K": [1.9, 1.9, 2.9, 24], "900 K": [6.1, 6.0, 6.0, 21]}, "c": {"300 K": [0.13, 0.43, 3.8, 21], "600 K": [1.2, 1.3, 2.9, 16], "900 K": [2.9, 3.0, 3.6, 13]}}, "undoped_seebeck_coefficient_microvolt_per_K": {"300 K": 12, "600 K": -41, "900 K": -66}, "undoped_seebeck_coefficient_with_scattering_by_density_of_states_microvolt_per_K": {"300 K": -226, "600 K": -117, "900 K": -72}, "undoped_seebeck_coefficient_by_axis_microvolt_per_K": {"a": {"300 K": -37, "600 K": -112, "900 K": -139}, "b": {"300 K": -98, "600 K": -85, "900 K": -88}, "c": {"300 K": 170, "600 K": 105, "900 K": 77}}, "undoped_conductivity_over_relaxation_time_1e18_per_ohm_m_s": {"300 K": 0.11, "600 K": 1.5, "900 K": 4.4}, "undoped_conductivity_over_relaxation_time_by_axis_1e18_per_ohm_m_s": {"a": {"300 K": 0.089, "600 K": 1.3, "900 K": 4.0}, "b": {"300 K": 0.13, "600 K": 1.9, "900 K": 6.1}, "c": {"300 K": 0.11, "600 K": 1.2, "900 K": 2.9}}, "undoped_carriers_of_each_sign_per_cm3": {"300 K": 1.7e+18, "600 K": 2.7e+19, "900 K": 9.6e+19}, "fermi_level_below_the_valence_band_top_eV": {"300 K": [-0.1, -0.06, 0.01, 0.13], "600 K": [-0.12, -0.11, -0.05, 0.13], "900 K": [-0.13, -0.12, -0.08, 0.11]}, "conductivity_mass_in_electron_masses": {"300 K": [0.96, 0.96, 1.0, 1.4], "600 K": [1.2, 1.2, 1.3, 1.7], "900 K": [1.6, 1.6, 1.6, 2.0]}, "seebeck_mass_in_electron_masses": {"300 K": [2.2, 2.2, 2.2, 1.6], "600 K": [1.9, 1.9, 1.8, 1.3], "900 K": [1.6, 1.6, 1.5, 1.2]}, "highest_power_factor_over_relaxation_time_1e10_W_per_m_K2_s": {"300 K": 12, "600 K": 18, "900 K": 15}, "doping_at_that_power_factor_per_cm3": {"300 K": 2e+20, "600 K": 3e+20, "900 K": 6e+20}, "seebeck_coefficient_at_that_power_factor_microvolt_per_K": {"300 K": 162, "600 K": 159, "900 K": 121}, "gap_of_these_bands_eV": 0.17}, "structure": {"origin_choice": 2, "cell": {"a": 8.615, "b": 14.934, "c": 19.893}, "sites": [["Ba", "16g", 0.125, 0.125, 0.0006], ["Ba", "16g", 0.125, 0.125, 0.5004], ["Ag", "16f", 0.125, 0.292, 0.125], ["Si", "16f", 0.125, 0.4653, 0.125], ["Si", "32h", 0.114, 0.2953, 0.878]], "relaxed_in": "r²SCAN", "starting_structure": "a measured one from the Crystallography Open Database"}, "ground_state": {"method": "r²SCAN", "program": "dft", "energy_above_hull_meV_per_atom": 0, "magnetic_order": "none"}, "notes_on_the_results": {"notes": ["The bands are r²SCAN's, corrected by a fit to HSE06's own levels at 46 k-points. Near the edges the fit misses a point that is left out of it by about 9 meV, on average.", "The bands have a gap of 0.17 eV, against a gap of 0.09 eV in r²SCAN with spin–orbit coupling. HSE06 was made self-consistent on a thin k-mesh, which can widen a narrow gap by about 0.05 eV.", "Within 0.3 eV of their top, the valence bands have maxima at a point near k = (0.23, 0, 0.43) (4 valleys), at Γ (one valley, 0.23 eV lower) and at a point near k = (0, 0.6, 1) (2 valleys, 0.29 eV lower). Here k is in the reciprocal axes of the conventional cell. Near the conduction band's bottom the fit misses one of HSE06's own levels by 31 meV. Valleys with a barrier of under 15 meV between them count as one.", "The undoped crystal's own electrons and holes change the coefficient by 10 μV/K or more up to 10¹⁹ per cm³ at 300 K, up to 10²⁰ at 600 K and up to 10²⁰ at 900 K, and the second set's often at heavier doping and lower temperature too. Those values, of which some even have their sign reversed, hang on the gap, and on giving electrons and holes the same relaxation time.", "The undoped values hang on the gap, and the coefficient above all on the assumption that electrons and holes have the same relaxation time. At 300 K the two sets disagree even in its sign, so the bands alone don't settle it.", "The remaining notes are on the crystal's structure and ground state.", "Learned potentials relaxed some other structures of this formula and put them higher, and DFT didn't calculate them, so one may still be lower."]}, "run_times": {"this_property": ["r²SCAN+SOC single point with band energies, 7 runs (24 atoms, 32 k-points): from 25 s (bands at 4 k-points) to 85 s (bands at 62 k-points) on 16 vCPUs (AMD EPYC), summing to 6.2 min.", "Gaussian-process model of a hybrid's correction to the bands, 4 runs: 1 to 2 s each on 4 vCPUs (Intel Xeon), summing to 5 s.", "HSE06+SOC single point with band energies, 7 runs (24 atoms, 9 k-points, bands at 6 k-points, light settings): 84 s to 2.1 min each on 32 vCPUs (AMD EPYC), summing to 12 min.", "BoltzTraP2, band interpolation and Boltzmann transport (24 atoms, 15 bands, 155 irreducible k-points): 3 s on 4 vCPUs (Intel Xeon).", "BoltzTraP2, band interpolation and search for valleys (24 atoms, 15 bands, 155 irreducible k-points): 2 s on 4 vCPUs (Intel Xeon).", "Together these used 7.8 vCPU-hours."]}}